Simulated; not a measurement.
{"formula": "GaTe", "space_group": "C2/m", "property": "spin–orbit splittings at the band edges", "method": {"name": "r²SCAN with spin–orbit coupling", "program": "dft", "known_error": "In our tests on 11 semiconductors with no atom heavier than tellurium, r²SCAN's split-off energies were typically 5% under the measured ones (in Carrier and Wei, arXiv:cond-mat/0403409), while its gaps are usually too narrow, and its spin splittings have had only one test against measurement (Sakano et al., arXiv:1205.3005)."}, "notes": ["The bands, and so the gap, were made self-consistent with spin–orbit coupling, with no atom moved.", "The crystal has an inversion, which with time reversal keeps every level twofold, so no band's spins are split.", "Coordinates of k are in the reciprocal axes of the conventional cell.", "The remaining notes are on the crystal's structure and ground state.", "The gap in r²SCAN+rVV10 is typically 20 to 30% too narrow, by our tests."], "structure": {"cell": {"a": 17.595, "b": 4.084, "c": 10.542, "beta": 105.27}, "sites": [["Ga", "4i", 0.0629, 0, 0.0825], ["Ga", "4i", 0.2604, 0, 0.6987], ["Ga", "4i", 0.3623, 0, 0.5829], ["Te", "4i", 0.0409, 0, 0.3254], ["Te", "4i", 0.3395, 0, 0.3248], ["Te", "4i", 0.345, 0, 0.9481]], "relaxed_in": "r²SCAN+rVV10", "starting_structure": "a measured one from the Crystallography Open Database"}, "values": {"r²SCAN_gap_without_the_coupling_eV": 1.33, "r²SCAN_gap_with_the_coupling_eV": 1.28, "valence_top_at": "zone-boundary point k = (1, 0, −0.5)", "conduction_bottom_at": "near k = (0.95, 0, −0.3)", "valence_spin_splitting_meV": 0, "valence_spin_splitting_coefficient_α_eV_Å": 0, "conduction_spin_splitting_meV": 0, "conduction_spin_splitting_coefficient_α_eV_Å": 0}, "measured": ["The measured band gap is about 1.79 eV, extrapolated from 10 K, by photoreflectance, on a single crystal, taken here to be of the form with space group C2/m (Sta. Maria et al., ACS Applied Materials & Interfaces, 2025).", "Another published value of the band gap is about 1.64 eV, at room temperature, by optical absorption, on a single crystal, taken here to be of the form with space group C2/m (Vu, thesis, 2021).", "A measured gap includes the effects of vibrations and of spin–orbit coupling, which usually narrow it, and an optical one is lower again by the exciton's binding. Where the gap is indirect, a value that isn't said to be direct or indirect may be the lowest direct gap.", "Measured: band gap 1.7 eV (monoclinic).", "Measured: band gap 1.8 eV (monoclinic, direct).", "Measured: band gap 1.66 eV (monoclinic layered, photoluminescence)."], "ground_state": {"method": "r²SCAN+rVV10", "program": "dft", "energy_above_hull_meV_per_atom": 0, "magnetic_order": "none"}, "notes_on_the_results": {"notes": ["Without the coupling, neither edge is a threefold level that lies clear of the other bands, so no split-off energy is given."]}, "run_times": {"this_property": ["r²SCAN single point, 2 runs (12 atoms): 17 s (36 k-points) and 28 s (120 k-points) on 4 vCPUs (Intel Xeon).", "r²SCAN single point with band energies (12 atoms, 36 k-points, bands at 63 k-points): 13 s on 16 vCPUs (Intel Xeon).", "r²SCAN single point with band energies, 3 runs (12 atoms, 36 k-points): from 22 s (bands at 11 k-points) to 25 s (bands at 22 k-points) on 4 vCPUs (Intel Xeon), summing to 70 s.", "r²SCAN+SOC single point with band energies (12 atoms, 36 k-points, with a search for the band edges): 14 min on 16 vCPUs (Intel Xeon).", "Together these used 3.9 vCPU-hours."]}}